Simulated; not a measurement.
{"step": "MoCl4* + Al* → MoCl3* + AlCl*", "covered_by": "Al*, 6 in the cell, or 5.4 a nm²", "face": "Mo(321)", "about": "Part of a network of reactions for the thermal atomic layer deposition of Mo on itself. The slab was cut from the crystal at rev-vdW-DF2's lattice (a = 3.149 Å), and is 8.2 Å thick, with its lowest 45% of atoms held. It has narrow (110) terraces, between close-packed steps. In rev-vdW-DF2's tests of this slab with Cl, CO and an adatom, a finer k-mesh than the energies' moved an energy of adsorption by up to 0.02 eV (0.9%), a wider cell (where the site was the same) by 0.010 eV (0.5%), and more held layers by 0.007 eV (0.4%), where the percentages are of those energies' mean size.", "method": "Plane-wave PAW DFT in our DFT code. rev-vdW-DF2 made the structures and vibrations, from starts that learned potentials proposed, and r²SCAN+rVV10, optB88-vdW and RPBE are single points on those structures. optB88-vdW is close kin to rev-vdW-DF2, so their agreement shows little. RPBE has no dispersion, so it binds large fragments too weakly, to the slab and to each other. A star marks what is adsorbed. Energies are electronic, with no zero-point energy unless they say so. PET-MAD ran with D3 dispersion. The slab is Mo66, with its lowest 30 atoms held, in a cell of 1.11 nm² by 25 Å, with a dipole correction. Its k-mesh is 2×2 shifted for structures and 3×3 for energies, which are extrapolated from a Gaussian smearing of 0.2 eV. Each energy had a search for lower electronic states. rev-vdW-DF2's also tested for a magnet, and the other methods have spin only where it found one. In a bond or a structure the slab's atoms are marked (s) and the layer's (l), and z is from the slab's highest atom under the layer alone. Atoms count as bonded within 1.22 times the sum of their covalent radii plus 0.1 Å, and hollows of different stacking aren't told apart. Wavenumbers are with the slab held still, so by the reduced mass the stretch of a bond to one of its atoms is too low, by up to about half where that atom is much the lighter. The layer is held still too, so the stretch of a heavy atom's bond to one of its light atoms can be several times too low. The layer serves as the surface. Its atoms stay near their places in the lowest arrangement found in which all touch the slab, and none of the slab's moves by over about 1.8 Å. Each energy is taken against that layer alone. Whatever the equation names is added to the whole layer. Whether such a layer would form, or last at a process's temperature, isn't tested here. Each reactant and product is at its lowest found, in a cell of its own with the whole layer.", "the_layer_alone_in_rev-vdW-DF2": {"copies_by_their_bonds": {"Al to 6 Mo": 6}, "contacts_of_bonding_length_between_copies": {"Al–Al": 6}}, "search": "The learned potential PET-MAD began 18 scans and 40 guesses with the bonds half made, and refined the lowest. DFT tried 2 of its lowest paths, and a lower one may exist. Moves between sites are taken to be faster than the step.", "known_errors": ["Against 15 barriers of small molecules on Ru, Rh, Ir and NiAl, derived from measurements (three are those of functionals that match molecular beams, one of them RPBE), the mean absolute error was 0.41 eV (46% of the mean size) in rev-vdW-DF2, 0.50 (55%) in r²SCAN+rVV10, 0.35 (39%) in optB88-vdW and 0.16 (18%) in RPBE. On average rev-vdW-DF2 put the 7 from the gas 0.56 eV (77%) too low, the 5 splittings on the surface 0.29 eV (31%) too low and the 3 recombinations 0.28 eV (22%) too high. In rev-vdW-DF2, 29 differences between them of over 0.2 eV (0.87 on average) were 58% off, and 86% had the right sign. So rev-vdW-DF2 missed our pass mark (0.2 eV and 25%, with differences under 50% off and 85% right in sign). RPBE met it. Trends between faces are barely tested. No measured case had a halogen, a precursor or a large ligand, or was on Mo or a silicide.", "In all 26 whole reactions that were checked against tabulated enthalpies (of metal halides, carbonyls and RuO₄), all four methods put the way from the gaseous precursor to the film too far uphill, by a mean 1.6 to 1.9 eV a molecule (47% to 57% of the mean size). Their spread doesn't show this error, and how it's shared among the steps is unknown.", "That check is of clean faces. Among spectators only two values were checked, water's binding among O on Ru and CO's barrier to burning among O on Rh (with 0.44 of a layer, against the measured 0.5), and the mean absolute error was 0.18 eV (20% of the mean size) in rev-vdW-DF2, 0.33 (37%) in r²SCAN+rVV10, 0.18 (21%) in optB88-vdW and 0.27 (30%) in RPBE. These are too few for a pass.", "A lower arrangement may exist. A fragment that is no step's reactant has seldom had such a start.", "Of 161 random states and tops on covered faces, a search twice as long from another seed found one lower by over 0.1 eV for 29 (18%), by 1.12 eV at most, and only a higher one for 25. It found one for 1 of the 2 that had none.", "In 14 random cases with no spin in the narrower cells, VASP's r²SCAN+rVV10 gave the saddles' heights over their two ends within 0.008 eV of this program's on average (1.0% of their mean size), and 0.04 eV at worst."], "outcome": "On the lowest proposed path DFT couldn't converge this step's saddle, so the barrier is only an estimate, which may be too high or too low. The top is no stationary point: DFT relaxed it with its reacting coordinates held where PET-MAD's path was highest, and with springs on any other bond within the adsorbate that was about to part. ", "top_above_the_reactants_eV": {"clean": {"rev-vdW-DF2": 0.71, "r²SCAN+rVV10": 0.85, "optB88-vdW": 0.68, "RPBE": 0.56}}, "in_rev-vdW-DF2": {"apart": {"MoCl4*": "Mo to 2 Al and 3 Mo; Cl to 1 Al (×2); Cl to 1 Mo (×2)", "Al*": "Al to 1 Al and 4 Mo"}, "at_the_top": {"bonds_to_the_slab_Å": {"Mo1–Al(l)": [2.49], "Mo1–Mo(s)": [2.52, 2.93], "Cl2–Mo(s)": [2.53, 2.71], "Cl3–Al(l)": [2.38], "Cl4–Mo(s)": [2.51], "Cl5–Al(l)": [2.43], "Al6–Mo(s)": [2.6, 2.61, 2.93, 3.02], "Al6–Al(l)": [2.78]}, "own_bonds_Å": {"Mo1–Cl2": 2.5, "Mo1–Cl3": 2.5, "Mo1–Cl4": 2.4, "Cl5–Al6": 2.75}, "bader_charge_e": -1.74, "bader_charges_e": {"Mo1": 0.33, "Cl2": -0.58, "Cl3": -0.73, "Cl4": -0.58, "Cl5": -0.8, "Al6": 0.63}, "work_function_eV": {"the_layer_alone": 4.58, "with_it": 4.63}, "wavenumbers_cm-1": "92i 46 63 80 91 105 126 146 154 176 180 183 202 221 247 250 268 307"}}, "notes": ["The equation's Al* is a further atom on the whole layer, which is often bound more weakly than the layer's own, and its coverage isn't the layer's. Handing the same piece to the layer's own atoms is another step, the plain splitting."], "doubts": ["Some of these results are doubtful; see the notes after them."], "notes_on_the_results": {"doubts": ["On PET-MAD 49 of 112 starts of MoCl4* broke up, so it may split as it lands. Its state is only the lowest that stayed whole.", "In rev-vdW-DF2 1 of 5 starts of MoCl4* on the clean face didn't stay as they were. The lowest of those became MoCl2* + 2 Cl*, 1.58 eV below the given state, which may be short-lived.", "On PET-MAD 82 of 112 starts of MoCl4* on the clean face broke up, so it may split as it lands. Its state is only the lowest that stayed whole."]}, "run_times": ["a search for a fragment's layers with the learned potential PET-MAD (90 atoms): 1,869 s on 16 vCPUs (AMD EPYC).", "anneals by molecular dynamics, and relaxations with a learned potential, and not DFT (72 atoms): 137 s on one shared H100.", "relaxations with a learned potential, and not DFT (72 atoms): 1 s on one shared H100.", "rev-vdW-DF2 relaxation of a slab in our DFT code, 3 runs (72 atoms): 60 to 82 s each on 16 vCPUs (AMD EPYC, Intel Xeon).", "rev-vdW-DF2 single point on a slab in our DFT code, with a search for lower electronic states, 3 runs (72 to 78 atoms): 49 to 625 s each on 16 vCPUs (AMD EPYC, Intel Xeon).", "a search for a fragment's poses with the learned potential PET-MAD (77 atoms): 993 s on 16 vCPUs (AMD EPYC).", "a search for a step's saddles with the learned potential PET-MAD (78 atoms): 1,056 s on 16 vCPUs (AMD EPYC).", "rev-vdW-DF2 search for a saddle and its ends in our DFT code, with the learned potential PET-MAD choosing the steps (78 atoms): 3,842 s on 16 vCPUs (AMD EPYC).", "r²SCAN+rVV10 single point on a slab in our DFT code, with a search for lower electronic states, 2 runs (72 to 78 atoms): 114 to 588 s each on 16 vCPUs (AMD EPYC, Intel Xeon).", "optB88-vdW single point on a slab in our DFT code, with a search for lower electronic states, 2 runs (72 to 78 atoms): 66 to 94 s each on 16 vCPUs (AMD EPYC, Intel Xeon).", "RPBE single point on a slab in our DFT code, with a search for lower electronic states, 2 runs (72 to 78 atoms): 54 to 57 s each on 16 vCPUs (AMD EPYC).", "rev-vdW-DF2 force constants of an adsorbate by finite differences in our DFT code (78 atoms): 491 s on 16 vCPUs (AMD EPYC)."]}